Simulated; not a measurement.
{"formula": "CsLaZnTe3", "space_group": "Cmcm", "property": "Seebeck coefficient against doping and temperature", "of": {"carriers": "electrons"}, "method": {"name": "Boltzmann equation at a constant relaxation time, on r²SCAN's bands with spin–orbit coupling and without rVV10", "program": "The DFT code and BoltzTraP2 26.3.1", "known_error": "In our only tests with gaps over 1 eV in r²SCAN, on three oxides and TiCoSb, whose gaps reach 2.2 eV, it fell short of all 14 measured coefficients, typically by a third. Our checks add no k-points between the lines that a note describes, so a value can occasionally be off by several times what they show, above all where many bands cross near an edge, as in a supercell."}, "notes": ["Each mass is that of one parabolic band with as many electrons and the same conductivity or Seebeck coefficient.", "While one sign of carrier conducts, the coefficient depends on how the relaxation time changes with energy, and not on its length. The second set of values has scattering in proportion to the density of states, which in doped crystals missed measurements by more, nearly always falling short, and sometimes had the wrong sign.", "The highest power factor is sought among the dopings of 10¹⁷ to 10²¹ per cm³ that give the coefficient the carriers' own sign, and leave the Fermi level within 0.5 eV of the gap.", "Doping only moves the Fermi level in the static crystal's bands, which is crude at 10²¹ per cm³. Phonon drag and polarons are left out, and whether the crystal can be so doped or so heated isn't calculated.", "The remaining notes are on the crystal's structure and ground state.", "The gap in r²SCAN+rVV10 is typically 20 to 30% too narrow, by our tests.", "With spin–orbit coupling a gap in r²SCAN+rVV10 is usually too narrow, so it needn't be nearer the real one than the gap without."], "caution": "Some of these results are doubtful; see the notes after them.", "structure": {"cell": {"a": 4.548, "b": 16.606, "c": 12.138}, "sites": [["Cs", "4c", 0, 0.2582, 0.25], ["La", "4a", 0, 0, 0], ["Zn", "4c", 0, 0.5414, 0.25], ["Te", "4c", 0, 0.9426, 0.25], ["Te", "8f", 0, 0.3723, 0.5671]], "relaxed_in": "r²SCAN+rVV10", "starting_structure": "a measured one from the Crystallography Open Database"}, "values": {"net_doping_per_cm3": [1e+18, 1e+19, 1e+20, 1e+21], "seebeck_coefficient_microvolt_per_K": {"300 K": [-502, -308, -130, -26], "600 K": [-586, -388, -196, -59], "900 K": [-636, -438, -244, -91]}, "seebeck_coefficient_with_scattering_by_density_of_states_microvolt_per_K": {"300 K": [-417, -232, -102, -7], "600 K": [-536, -340, -159, -5], "900 K": [-587, -389, -197, -22]}, "seebeck_coefficient_by_axis_microvolt_per_K": {"a": {"300 K": [-511, -316, -135, -29], "600 K": [-592, -394, -200, -59], "900 K": [-640, -442, -247, -88]}, "b": {"300 K": [-426, -232, -61, -56], "600 K": [-537, -342, -173, -106], "900 K": [-641, -444, -268, -142]}, "c": {"300 K": [-492, -299, -124, -7], "600 K": [-573, -376, -183, -48], "900 K": [-622, -424, -230, -95]}}, "conductivity_over_relaxation_time_1e18_per_ohm_m_s": {"300 K": [0.047, 0.46, 4.2, 28], "600 K": [0.04, 0.4, 3.8, 27], "900 K": [0.035, 0.35, 3.4, 24]}, "conductivity_over_relaxation_time_by_axis_1e18_per_ohm_m_s": {"a": {"300 K": [0.098, 0.97, 9.2, 69], "600 K": [0.089, 0.88, 8.6, 64], "900 K": [0.079, 0.79, 7.7, 57]}, "b": {"300 K": [0.007, 0.064, 0.32, 3.2], "600 K": [0.0035, 0.033, 0.26, 2.8], "900 K": [0.0027, 0.027, 0.25, 2.5]}, "c": {"300 K": [0.036, 0.35, 3.0, 13], "600 K": [0.028, 0.28, 2.6, 14], "900 K": [0.023, 0.23, 2.2, 13]}}, "undoped_seebeck_coefficient_microvolt_per_K": {"900 K": -293}, "undoped_seebeck_coefficient_with_scattering_by_density_of_states_microvolt_per_K": {"900 K": -427}, "undoped_seebeck_coefficient_by_axis_microvolt_per_K": {"a": {"900 K": -290}, "b": {"900 K": 554}, "c": {"900 K": -575}}, "undoped_conductivity_over_relaxation_time_1e18_per_ohm_m_s": {"900 K": 0.00011}, "undoped_conductivity_over_relaxation_time_by_axis_1e18_per_ohm_m_s": {"a": {"900 K": 0.00024}, "b": {"900 K": 1.9e-05}, "c": {"900 K": 6e-05}}, "undoped_carriers_of_each_sign_per_cm3": {"900 K": 1900000000000000.0}, "fermi_level_above_the_conduction_band_bottom_eV": {"300 K": [-0.08, -0.02, 0.06, 0.32], "600 K": [-0.22, -0.1, 0.03, 0.3], "900 K": [-0.39, -0.21, -0.02, 0.27]}, "conductivity_mass_in_electron_masses": {"300 K": [0.6, 0.61, 0.67, 0.99], "600 K": [0.7, 0.71, 0.74, 1.1], "900 K": [0.8, 0.81, 0.84, 1.2]}, "seebeck_mass_in_electron_masses": {"300 K": [1.1, 1.1, 1.1, 0.87], "600 K": [1.0, 1.0, 1.0, 1.0], "900 K": [1.0, 1.0, 1.0, 1.1]}, "highest_power_factor_over_relaxation_time_1e10_W_per_m_K2_s": {"300 K": 7.3, "600 K": 15, "900 K": 24}, "doping_at_that_power_factor_per_cm3": {"300 K": 7e+19, "600 K": 1e+20, "900 K": 3e+20}, "seebeck_coefficient_at_that_power_factor_microvolt_per_K": {"300 K": -155, "600 K": -166, "900 K": -161}, "gap_of_these_bands_eV": 1.77}, "ground_state": {"method": "r²SCAN+rVV10", "program": "dft", "energy_above_hull_meV_per_atom": 0, "magnetic_order": "none"}, "notes_on_the_results": {"notes": ["The bands have a gap of 1.77 eV, against a gap of 1.97 eV without spin–orbit coupling. r²SCAN puts empty f bands too low and filled ones too high, so these results would be unreliable if the narrow f bands of La lay near a band edge, which this calculation doesn't tell.", "The sums count the calculated bands' states within 1.2 eV of the band edges, with BoltzTraP2's limit on the Fermi function's argument (fd._FD_XMAX) set to 60. For the second set, our script finds the mean squared velocity at each energy in bins of 0.005 meV, on up to eight randomly shifted k-meshes.", "BoltzTraP2 interpolated the bands from 549 k-points that symmetry leaves distinct, and misses further points near the edges by about 1 meV. The crystal's lattice planes lie up to 12.1 Å apart, so each k-point near a band edge was put on a line of 16 across the zone, at right angles to those planes. As a check, the sums were repeated with lines of half as many, and with a Fourier series that is smoother from one line to the next, each time with other random shifts. That changes the given tables of Seebeck coefficients and conductivities by 5% or less, with a coefficient's size taken as at least 86 μV/K and at most 500.", "The undoped values hang on the gap, and the coefficient above all on the assumption that electrons and holes have the same relaxation time. At 900 K they hold only for a perfect crystal, since a real one's defects can outnumber so few carriers. At 300 and 600 K so few carriers cross the gap that they aren't given.", "The values without an axis are for grains of all orientations side by side. It can conduct under 5% as well along b as it does at best, so the coefficient there is of little use."]}, "run_times": {"this_property": ["r²SCAN single point, 2 runs (12 atoms): 24 s (24 k-points) and 29 s (96 k-points) on 4 vCPUs.", "r²SCAN single point with band energies (12 atoms, 24 k-points, bands at 48 k-points): 12 s on 16 vCPUs (AMD EPYC).", "r²SCAN single point with band energies (12 atoms, 24 k-points, bands at 4 k-points): 14 s on 4 vCPUs (AMD EPYC).", "r²SCAN+SOC single point with band energies, 3 runs (12 atoms, 24 k-points): from 36 s (bands at 68 k-points) to 73 s (bands at 96 k-points) on 16 vCPUs, summing to 2.9 min.", "r²SCAN+SOC single point with band energies, 2 runs (12 atoms, 24 k-points): 2.3 min (bands at 195 k-points) and 3.9 min (bands at 196 k-points) on 16 vCPUs (Intel Xeon).", "BoltzTraP2, band interpolation and Boltzmann transport, 3 runs (12 atoms, 19 bands): from 12 s (289 irreducible k-points) to 15 s (549 irreducible k-points) on 4 vCPUs (AMD EPYC), summing to 40 s.", "Together these used 2.6 vCPU-hours."]}}